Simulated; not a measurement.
{"material": "Ir(111) on CaSnO₃(001) (orthorhombic perovskite structure)", "family": "metal films on oxides and halides", "design": {"metal": "Ir(111)", "substrate": "CaSnO3(001)"}, "interface": "Ir(111) on CaSnO₃(001) (orthorhombic perovskite structure)", "metal_structure": "fcc", "model": "A clean film on a clean face, at 0 K. It is strained to a common cell with at least six of its atoms to a layer, and never to a smaller one or a multiple of that, even where the two lattices match, so it usually meets the face at many different sites. The work of adhesion is the work to part them, or twice the metal's surface energy if that is less. The contact angle follows from it by the Young–Dupré equation.", "method": "r²SCAN+rVV10 with PAW at 450 eV, in the DFT code. The learned potential PET-MAD searched for the face's reconstruction and the film's placing, and DFT relaxed the lowest that it found, with the ceramic's lower half held and the film's outer layers rigid. There is no dipole correction. Each material's crystal and surface energy, and an insulator's band edges, were calculated once beforehand, and aren't among this design's timed runs.", "check_against_measurements": {"summary": "The work of adhesion was compared with published wetting, mostly read at second hand (Harding 1970, Ogino 1973, Li 1992, Gladkikh 2015, and others). Nearly all is of liquid drops, whose works were divided by 0.78, the median ratio of the liquids' measured tensions to the calculated surface energies. On 46 pairs, changes were 0.73 J/m² off, against 0.84 for predicting none, but changes of substrate alone were no better than predicting none, and Fe, Co and Ni on silica came out about 1 J/m² too low. So the least change is supported only for a change of metal. A single contact angle, fitted to all pairs, does better, at 0.60. Pairs that reacted in the laboratory were left out, though some are allowed here, such as Ti on MgO. The angle was not scored, and the height and the barrier are unchecked. Three pairs that were found later, on Y₂O₃ and BaTiO₃, were missed by 0.4 to 0.6 J/m², and leave those figures nearly as they are. Only 16 of the listed crystals were compared, so the rest are unchecked, as are films of Sb, Bi and compounds.", "properties": {"work of adhesion": {"bar": "missed, with an error in a change of 0.73 J/m² where at most 0.45 was allowed, and 73% of signs right where 80% were needed", "least_change_taken_as_resolved": "0.8 J/m²"}}, "failed": {"a work of adhesion's change between two substrates": "an error in a change of 0.68 J/m², against a bar of 0.45 and 0.60 for predicting no change"}}, "work_of_adhesion_J_per_m2": 1.83, "work_to_part_J_per_m2": 1.83, "work_to_part_before_sides_relax_J_per_m2": 2.89, "work_to_part_by_PET_MAD_J_per_m2": 1.37, "contact_angle_degrees": 112, "metal_surface_energy_J_per_m2": 2.91, "ceramic_surface_energy_mean_of_both_faces_J_per_m2": 1.63, "first_layer_above_highest_ceramic_atom_angstrom": 1.9, "first_layer_to_nearest_ceramic_atom": {"Ir–O": {"least_angstrom": 2.01, "mean_angstrom": 2.62}, "Ir–Ca": {"least_angstrom": 2.98, "mean_angstrom": 3.49}, "Ir–Sn": {"least_angstrom": 2.7, "mean_angstrom": 3.34}}, "in_the_top_angstrom_of_a_cell_of_the_bare_face": "3 O, 2 Ca and 2 Sn", "area_angstrom2": 89.2, "film_principal_strains": [0.0482, -0.0446], "angle_as_laid_between_film_shortest_in_plane_bond_and_face_shortest_repeat_degrees": 24.8, "k_mesh": [3, 3, 1], "electron_barrier_with_HSE06_edges_eV": 1.22, "ceramic_HSE06_gap_on_its_mesh_eV": 4.28, "barrier_range_over_the_middle_atoms_eV": 0.58, "barrier_definition": "The bulk's HSE06 conduction edge, lined up on the electrostatic potential at the slab's middle atoms, less the slab's r²SCAN+rVV10 Fermi level. The range is the span of those atoms' line-ups. That span is between single sites of a thin, relaxed slab, and isn't the mean's error. In 173 test designs the innermost atoms alone moved the mean by at most about 0.25 eV.", "bulk_HSE06_and_r2SCAN_edges_seconds_on_16_CPUs": 194, "crystals": ["CaSnO₃ is indexed in Pnma, with a = 5.670 Å, b = 7.870 Å, c = 5.498 Å, as DFT relaxed it. It started from the Crystallography Open Database's entry 9015404, which PET-MAD relaxed first."], "structure_relaxed_by_PET_MAD": {"cell_angstrom": [[5.67, 7.87, 0.0], [-5.67, 7.87, 0.0], [0.0, 0.0, 29.616]], "elements": ["O", "O", "O", "O", "O", "O", "Ca", "Ca", "Sn", "Sn", "Sn", "Sn", "Ca", "Ca", "O", "O", "O", "O", "O", "O", "O", "O", "O", "O", "O", "O", "Ca", "Ca", "Sn", "Sn", "Sn", "Sn", "Ca", "Ca", "O", "O", "O", "O", "O", "O", "O", "O", "O", "O", "O", "O", "Ca", "Ca", "Sn", "Sn", "Sn", "Sn", "Ca", "Ca", "O", "O", "O", "O", "O", "O", "O", "O", "O", "O", "O", "O", "Ca", "Ca", "Sn", "Sn", "Sn", "Sn", "Ca", "Ca", "O", "O", "O", "O", "O", "O", "Ir", "Ir", "Ir", "Ir", "Ir", "Ir", "Ir", "Ir", "Ir", "Ir", "Ir", "Ir", "Ir", "Ir", "Ir", "Ir", "Ir", "Ir", "Ir", "Ir", "Ir", "Ir", "Ir", "Ir", "Ir", "Ir", "Ir", "Ir", "Ir", "Ir", "Ir", "Ir", "Ir", "Ir", "Ir", "Ir", "Ir", "Ir", "Ir", "Ir", "Ir", "Ir", "Ir", "Ir", "Ir", "Ir", "Ir", "Ir", "Ir", "Ir", "Ir", "Ir", "Ir", "Ir", "Ir", "Ir"], "positions_angstrom": [[-0.964, 11.722, 5.5], [-0.964, 3.852, 5.5], [-0.964, 7.945, 5.5], [4.706, 7.945, 5.5], [2.537, 5.898, 5.722], [-3.133, 5.898, 5.722], [0.12, 1.964, 6.239], [0.12, 9.834, 6.239], [-2.663, 7.784, 6.45], [3.008, 7.784, 6.45], [-2.663, 11.884, 6.45], [-2.663, 4.014, 6.45], [0.145, 13.769, 5.983], [0.145, 5.899, 5.983], [-3.16, 9.834, 6.548], [2.511, 9.834, 6.548], [1.186, 4.284, 7.424], [1.186, 12.154, 7.424], [1.186, 7.514, 7.425], [-4.485, 7.514, 7.425], [-1.792, 12.158, 8.237], [-1.792, 4.288, 8.237], [3.878, 7.512, 8.238], [-1.792, 7.512, 8.238], [-0.253, 9.835, 8.521], [-0.253, 1.965, 8.521], [2.519, 5.899, 9.153], [-3.151, 5.899, 9.153], [-5.653, 7.876, 9.113], [0.018, 7.876, 9.113], [0.017, 3.926, 9.112], [0.017, 11.796, 9.112], [-2.563, 9.836, 9.19], [3.108, 9.836, 9.19], [0.235, 5.901, 9.661], [0.235, 13.771, 9.661], [1.697, 3.507, 10.229], [1.697, 11.377, 10.229], [-3.973, 8.298, 10.229], [1.697, 8.298, 10.229], [-1.086, 11.387, 10.853], [-1.113, 3.496, 10.798], [-1.097, 8.299, 10.848], [4.57, 8.261, 10.84], [3.076, 5.877, 11.405], [-2.602, 5.938, 11.388], [0.289, 1.963, 11.808], [0.311, 9.836, 11.865], [-2.812, 7.902, 11.91], [2.86, 7.855, 11.901], [-2.796, 11.783, 11.897], [-2.797, 3.936, 11.894], [-0.211, 13.782, 11.968], [-0.22, 5.882, 11.932], [-3.054, 9.858, 12.464], [2.634, 9.825, 12.43], [1.183, 4.338, 13.039], [1.216, 12.276, 13.049], [1.155, 7.405, 13.06], [-4.498, 7.492, 13.055], [-1.521, 12.066, 13.704], [-1.537, 4.479, 13.411], [4.05, 7.342, 13.569], [-1.653, 7.734, 13.681], [0.232, 9.837, 14.227], [-0.479, 1.943, 14.023], [2.605, 5.73, 14.468], [-2.879, 5.997, 14.556], [-5.684, 7.933, 14.726], [0.071, 7.856, 14.809], [-0.096, 3.818, 14.697], [0.288, 11.825, 14.828], [-2.414, 9.972, 14.628], [2.888, 9.625, 14.662], [-0.336, 5.814, 15.371], [0.555, 13.899, 15.391], [1.776, 3.794, 15.54], [2.377, 11.782, 15.498], [-3.97, 8.636, 15.615], [1.986, 7.581, 15.586], [0.241, 11.271, 17.489], [0.689, 14.074, 17.497], [-1.273, 15.868, 17.376], [2.355, 9.619, 17.651], [3.151, 15.216, 17.593], [1.164, 16.9, 17.54], [-0.896, 18.617, 17.409], [2.691, 12.308, 17.451], [3.59, 18.056, 17.673], [1.549, 19.665, 17.532], [5.185, 13.563, 17.458], [-1.731, 12.978, 17.581], [1.971, 22.668, 17.519], [5.512, 16.383, 17.466], [0.785, 9.798, 19.763], [1.209, 12.606, 19.697], [-0.82, 14.304, 19.712], [-2.838, 15.976, 19.758], [3.639, 13.682, 19.653], [1.597, 15.38, 19.718], [-0.411, 17.095, 19.683], [3.246, 10.934, 19.743], [4.035, 16.529, 19.784], [1.991, 18.22, 19.733], [-0.0, 19.92, 19.662], [4.441, 19.373, 19.786], [2.406, 21.072, 19.678], [6.055, 14.857, 19.686], [1.294, 8.292, 21.902], [1.699, 11.103, 21.902], [-0.326, 12.789, 21.902], [-2.352, 14.476, 21.902], [4.129, 12.227, 21.902], [2.104, 13.914, 21.902], [0.079, 15.6, 21.902], [-1.946, 17.286, 21.902], [4.534, 15.038, 21.902], [2.509, 16.724, 21.902], [0.484, 18.411, 21.902], [4.939, 17.849, 21.902], [2.914, 19.535, 21.902], [0.889, 21.221, 21.902], [0.214, 11.29, 24.116], [0.619, 14.101, 24.116], [-1.406, 15.787, 24.116], [2.239, 9.604, 24.116], [3.049, 15.225, 24.116], [1.024, 16.912, 24.116], [-1.002, 18.598, 24.116], [2.644, 12.415, 24.116], [3.454, 18.036, 24.116], [1.429, 19.722, 24.116], [5.074, 13.539, 24.116], [-1.812, 12.977, 24.116], [1.834, 22.533, 24.116], [5.479, 16.35, 24.116]]}, "structure_relaxed_by_DFT": {"cell_angstrom": [[5.67, 7.87, 0.0], [-5.67, 7.87, 0.0], [0.0, 0.0, 29.616]], "elements": ["O", "O", "O", "O", "O", "O", "Ca", "Ca", "Sn", "Sn", "Sn", "Sn", "Ca", "Ca", "O", "O", "O", "O", "O", "O", "O", "O", "O", "O", "O", "O", "Ca", "Ca", "Sn", "Sn", "Sn", "Sn", "Ca", "Ca", "O", "O", "O", "O", "O", "O", "O", "O", "O", "O", "O", "O", "Ca", "Ca", "Sn", "Sn", "Sn", "Sn", "Ca", "Ca", "O", "O", "O", "O", "O", "O", "O", "O", "O", "O", "O", "O", "Ca", "Ca", "Sn", "Sn", "Sn", "Sn", "Ca", "Ca", "O", "O", "O", "O", "O", "O", "Ir", "Ir", "Ir", "Ir", "Ir", "Ir", "Ir", "Ir", "Ir", "Ir", "Ir", "Ir", "Ir", "Ir", "Ir", "Ir", "Ir", "Ir", "Ir", "Ir", "Ir", "Ir", "Ir", "Ir", "Ir", "Ir", "Ir", "Ir", "Ir", "Ir", "Ir", "Ir", "Ir", "Ir", "Ir", "Ir", "Ir", "Ir", "Ir", "Ir", "Ir", "Ir", "Ir", "Ir", "Ir", "Ir", "Ir", "Ir", "Ir", "Ir", "Ir", "Ir", "Ir", "Ir", "Ir", "Ir"], "positions_angstrom": [[-0.964, 11.722, 5.5], [-0.964, 3.852, 5.5], [-0.964, 7.945, 5.5], [4.706, 7.945, 5.5], [2.537, 5.898, 5.722], [-3.133, 5.898, 5.722], [0.12, 1.964, 6.239], [0.12, 9.834, 6.239], [-2.663, 7.784, 6.45], [3.008, 7.784, 6.45], [-2.663, 11.884, 6.45], [-2.663, 4.014, 6.45], [0.145, 13.769, 5.983], [0.145, 5.899, 5.983], [-3.16, 9.834, 6.548], [2.511, 9.834, 6.548], [1.186, 4.284, 7.424], [1.186, 12.154, 7.424], [1.186, 7.514, 7.425], [-4.485, 7.514, 7.425], [-1.792, 12.158, 8.237], [-1.792, 4.288, 8.237], [3.878, 7.512, 8.238], [-1.792, 7.512, 8.238], [-0.253, 9.835, 8.521], [-0.253, 1.965, 8.521], [2.519, 5.899, 9.153], [-3.151, 5.899, 9.153], [-5.653, 7.876, 9.113], [0.018, 7.876, 9.113], [0.017, 3.926, 9.112], [0.017, 11.796, 9.112], [-2.563, 9.836, 9.19], [3.108, 9.836, 9.19], [0.235, 5.901, 9.661], [0.235, 13.771, 9.661], [1.697, 3.507, 10.229], [1.697, 11.377, 10.229], [-3.973, 8.298, 10.229], [1.697, 8.298, 10.229], [-1.097, 11.373, 10.828], [-1.12, 3.484, 10.782], [-1.103, 8.308, 10.828], [4.565, 8.275, 10.824], [3.09, 5.877, 11.378], [-2.586, 5.937, 11.366], [0.308, 1.968, 11.8], [0.313, 9.838, 11.862], [-2.808, 7.898, 11.902], [2.864, 7.853, 11.894], [-2.792, 11.788, 11.893], [-2.793, 3.936, 11.886], [-0.221, 13.781, 11.978], [-0.227, 5.884, 11.942], [-3.044, 9.855, 12.444], [2.632, 9.824, 12.412], [1.177, 4.326, 12.996], [1.208, 12.264, 12.998], [1.162, 7.406, 13.019], [-4.496, 7.494, 13.016], [-1.524, 12.073, 13.664], [-1.542, 4.488, 13.392], [4.049, 7.323, 13.534], [-1.64, 7.72, 13.646], [0.234, 9.842, 14.195], [-0.493, 1.935, 13.976], [2.582, 5.72, 14.458], [-2.887, 6.016, 14.544], [-5.703, 7.934, 14.706], [0.08, 7.863, 14.79], [-0.118, 3.799, 14.692], [0.305, 11.826, 14.805], [-2.416, 9.984, 14.618], [2.883, 9.632, 14.643], [-0.298, 5.808, 15.319], [0.553, 13.899, 15.318], [1.767, 3.781, 15.472], [2.396, 11.807, 15.431], [-3.974, 8.634, 15.556], [2.003, 7.587, 15.529], [0.248, 11.279, 17.45], [0.689, 14.061, 17.428], [-1.264, 15.857, 17.354], [2.352, 9.611, 17.576], [3.147, 15.222, 17.517], [1.165, 16.905, 17.472], [-0.888, 18.617, 17.37], [2.706, 12.308, 17.397], [3.601, 18.056, 17.598], [1.555, 19.654, 17.467], [5.193, 13.57, 17.402], [-1.729, 12.973, 17.508], [1.981, 22.665, 17.464], [5.513, 16.366, 17.426], [0.79, 9.795, 19.678], [1.211, 12.611, 19.625], [-0.822, 14.305, 19.628], [-2.842, 15.976, 19.686], [3.636, 13.683, 19.574], [1.601, 15.384, 19.632], [-0.408, 17.094, 19.621], [3.245, 10.929, 19.663], [4.03, 16.516, 19.712], [2.004, 18.222, 19.654], [0.002, 19.929, 19.598], [4.445, 19.385, 19.713], [2.415, 21.064, 19.601], [6.058, 14.845, 19.623], [1.295, 8.292, 21.833], [1.7, 11.102, 21.833], [-0.325, 12.789, 21.833], [-2.35, 14.475, 21.833], [4.13, 12.227, 21.833], [2.105, 13.913, 21.833], [0.08, 15.6, 21.833], [-1.945, 17.286, 21.833], [4.535, 15.037, 21.833], [2.51, 16.724, 21.833], [0.485, 18.41, 21.833], [4.94, 17.848, 21.833], [2.915, 19.534, 21.833], [0.89, 21.221, 21.833], [0.215, 11.29, 24.046], [0.62, 14.1, 24.046], [-1.405, 15.787, 24.046], [2.24, 9.604, 24.046], [3.05, 15.225, 24.046], [1.025, 16.911, 24.046], [-1.0, 18.598, 24.046], [2.645, 12.414, 24.046], [3.455, 18.036, 24.046], [1.43, 19.722, 24.046], [5.075, 13.538, 24.046], [-1.81, 12.976, 24.046], [1.835, 22.533, 24.046], [5.48, 16.349, 24.046]]}, "run_times": ["search of a film's placings with PET-MAD (136 atoms): 92 s on 16 vCPUs (AMD EPYC).", "r²SCAN+rVV10 relaxation of a slab, 5 runs (56 to 136 atoms): 25 to 585 s each on 16 vCPUs (AMD EPYC).", "r²SCAN+rVV10 levels of a slab (136 atoms): 225 s on 16 vCPUs (AMD EPYC)."]}